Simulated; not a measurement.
{"reaction": "TaO(NMe2)3 → Ta(O)H(NMe2)2 + MeN=CH2", "what": "β-Hydride elimination from NMe2 in tris(dimethylamido)oxotantalum, in the gas", "ligands": {"NMe2": "dimethylamido"}, "about": "Each species is calculated as one uncharged molecule in vacuum, in its lowest form found, whatever its form in a real solid, liquid or vapour. Molecules are chosen to fill series, and some have never been made.", "series": ["β-Hydride elimination from NMe2 in MO(NMe2)3, in the gas", "β-Hydride elimination from X in Ta(O)X3, in the gas", "β-Hydride elimination from NMe2 in Ta(NMe2)3Z (Z doubly bound), in the gas"], "method": {"program": "The DFT code, in Gaussian basis sets, with all electrons and scalar relativity (X2C).", "structures": "Shapes, conformers and spins were searched with the learned potential OrbMol-v2. The lowest few of each spin were then relaxed in PBE0-D3(BJ), which also gave the harmonic vibrations. That used x2c-TZVPPall on C and H, and the energies' basis on other atoms.", "energies": "Single points on those structures, each with a search for lower electronic states, in x2c-TZVPPall (quadruple zeta from K on) with added diffuse functions, and with no counterpoise correction. Open shells are unrestricted, and so is a singlet where that lowers it. Each species has the spin that is lowest in ωB97M-V, which is the main method. ωB97M(2) is a double hybrid.", "CCSD(T)": "On restricted Hartree–Fock orbitals, in x2c-TZVPPall, plus MP2's change on going to x2c-QZVPPall with added diffuse functions. Hf to Hg instead have cc-pwCVTZ-PP and cc-pwCVQZ-PP, with core potentials. The valence is correlated, with any shells just under it, and the rest is frozen. It isn't extrapolated to a complete basis.", "thermal_terms": "An ideal gas at 1 bar, of rigid rotors with PBE0-D3(BJ)'s unscaled harmonic vibrations. The entropy of modes under about 100 cm⁻¹ is damped by Grimme's formula. Only one conformer counts, so entropies and free energies of floppy molecules are rough. All the methods share these terms, and the spin–orbit shift.", "charges_and_bond_orders": "Intrinsic charges and spin populations come from the DFT code's own form of intrinsic atomic orbitals, and bond orders are Wiberg–Mayer indices in similar orbitals.", "spin_orbit_coupling": "Its shift is that of self-consistent two-component PBE0, in a triple-zeta basis with spin–orbit core potentials on heavy atoms. A light degenerate radical has its first-order lowering instead, and a free F, Cl or Br atom has its hydride's shift plus that lowering (an atom's from the DFT code's built-in PBE atom)."}, "check_against_measurements": "This kind of step is unchecked, as the check had no such case. On 16 measured enthalpies of reductive elimination (of H2, CH4, SiH4 or a halogen, mostly from groups 13 and 14), ωB97M-V is off by a mean of 11 kJ/mol (3.7%), and passes the marks that were set beforehand.", "check_of_the_search": "Of 139 random reactions that were searched again, with 2.5 times the effort and other random starts, 0 of 263 species and 2 of 32 saddles came out over 4 kJ/mol lower. The largest fall in a barrier was 41 kJ/mol (13%). The reaction enthalpies moved by a mean of 0.1 kJ/mol (0.04%). That leaves out 1 whose repeat hadn't ended.", "products_less_reactants": {"enthalpy_at_298_K_kJ_per_mol": {"ωB97M-V": 183.0, "PBE0-D3(BJ)": 196.0, "r²SCAN-D4": 191.6, "ωB97M(2)": 186.9, "CCSD(T)": 184.1}, "agreement": "The 5 values agree on its sign. They span 13 kJ/mol, or 7% of ωB97M-V's.", "its_parts_kJ_per_mol": {"ωB97M-V electronic energy": 199.9, "spin–orbit shift": -0.2, "PBE0-D3(BJ) zero-point energy": -16.6, "heating to 298 K": -0.1}, "PBE0-D3(BJ)_entropy_at_298_K_J_per_mol_K": 177, "ωB97M-V_Gibbs_energy_at_1_bar_kJ_per_mol": {"298 K": 130, "500 K": 93, "700 K": 55}, "D3(BJ)_dispersion's_part_of_PBE0's_value_kJ_per_mol": 16.8}, "barrier": {"path": "One step, in the reactant's spin, in which a hydrogen moves from the ligand's β carbon to the centre, through a four-membered ring. No other mechanism was searched, and one may be faster.", "search": "It's the lowest found in 32 tries with the learned potential OrbMol-v2, refined in PBE0-D3(BJ). It was followed downhill to both sides in PBE0-D3(BJ) too.", "check_against_measurements": "This reaction counts as unchecked, as the check had too few cases like it. A check on 9 measured activation energies (of β-hydride elimination from alkyls of B, Al and Ga, and of the decay of SiH4, Si2H6 and GeH4) missed its marks, as only 5 gave a saddle in PBE0. With ωB97M-V added for such saddles, 9 of the same cases give one, and ωB97M-V is off by a mean of 10 kJ/mol (6.3%), and most on Si2H6, whose saddle lies under its products. Its changes between like molecules are 83% off, and too few are clear for a verdict.", "from_the_separate_reactants_to_the_saddle_without_tunnelling": {"enthalpy_at_298_K_kJ_per_mol": {"ωB97M-V": 193.5, "PBE0-D3(BJ)": 201.5, "r²SCAN-D4": 190.7, "ωB97M(2)": 193.7, "CCSD(T)": 193.5}, "agreement": "The 5 values agree on its sign. They span 11 kJ/mol, or 6% of ωB97M-V's.", "its_parts_kJ_per_mol": {"ωB97M-V electronic energy": 208.7, "spin–orbit shift": 0.3, "PBE0-D3(BJ) zero-point energy": -13.8, "heating to 298 K": -1.6}, "PBE0-D3(BJ)_entropy_at_298_K_J_per_mol_K": -1, "ωB97M-V_Gibbs_energy_at_1_bar_kJ_per_mol": {"298 K": 194, "500 K": 194, "700 K": 193}, "D3(BJ)_dispersion's_part_of_PBE0's_value_kJ_per_mol": -3.0}, "saddle_in_PBE0-D3(BJ)": {"imaginary_wavenumber_cm⁻¹": 180, "breaking": [{"bond": "C–H", "length_Å": 2.023, "order": 0.16}, {"bond": "Ta–N", "length_Å": 2.352, "order": 0.32}], "forming": [{"bond": "Ta–H", "length_Å": 1.878, "order": 0.54}], "moving_hydrogen's_intrinsic_charge_e": -0.33, "centre's_intrinsic_charge_e": 1.45, "atoms_Å": "Ta 0.000 0.000 0.000; O -0.084 1.345 -1.068; C -0.790 -0.026 2.900; N -0.484 0.786 1.748; C -0.716 2.189 2.005; H -0.691 -1.091 2.675; H -1.821 0.140 3.237; H -0.122 0.205 3.741; H -0.070 2.548 2.816; H -0.511 2.777 1.112; H -1.756 2.366 2.310; C 0.539 -2.927 -1.309; N 0.037 -1.624 -1.701; C -1.243 -1.512 -1.778; H 0.097 -3.718 -1.920; H 0.305 -3.137 -0.257; H 1.620 -2.950 -1.420; H -1.620 -0.943 0.126; H -1.668 -0.576 -2.129; H -1.925 -2.359 -1.670; C 2.926 -0.474 -0.666; N 1.885 -0.622 0.320; C 2.398 -1.097 1.577; H 3.682 0.258 -0.348; H 3.453 -1.425 -0.841; H 2.514 -0.139 -1.619; H 1.604 -1.205 2.319; H 2.885 -2.078 1.469; H 3.146 -0.408 1.997"}}, "rates": {"method": "Transition-state theory for this one path, with no tunnelling or recrossing. It's capped where the step or its reverse would outrun the collisions of hard spheres 5 Å across. It's the forward rate alone, in the high-pressure limit, so a small molecule at a reactor's pressure can be far slower, and a surface far faster. The rates aren't checked against measurements, and an error of 10 kJ/mol changes one 8-fold at 300 °C. The methods share their entropies, whose error can be tenfold too, and isn't in the spread.", "200 °C": {"log10_of_the_rate_per_s": {"ωB97M-V": -8.4, "PBE0-D3(BJ)": -9.3, "r²SCAN-D4": -8.1, "ωB97M(2)": -8.4, "CCSD(T)": -8.4}, "spread_across_methods_in_powers_of_ten": 1.2, "in_ωB97M-V": {"set_by": "the saddle", "ΔH_kJ_per_mol": 193, "log10_of_the_prefactor_of_exp(−ΔH/RT)_per_s": 12.9}}, "300 °C": {"log10_of_the_rate_per_s": {"ωB97M-V": -4.6, "PBE0-D3(BJ)": -5.3, "r²SCAN-D4": -4.3, "ωB97M(2)": -4.6, "CCSD(T)": -4.6}, "spread_across_methods_in_powers_of_ten": 1.0, "in_ωB97M-V": {"set_by": "the saddle", "ΔH_kJ_per_mol": 193, "log10_of_the_prefactor_of_exp(−ΔH/RT)_per_s": 13.0}}, "400 °C": {"log10_of_the_rate_per_s": {"ωB97M-V": -1.9, "PBE0-D3(BJ)": -2.5, "r²SCAN-D4": -1.6, "ωB97M(2)": -1.9, "CCSD(T)": -1.9}, "spread_across_methods_in_powers_of_ten": 0.8, "in_ωB97M-V": {"set_by": "the saddle", "ΔH_kJ_per_mol": 193, "log10_of_the_prefactor_of_exp(−ΔH/RT)_per_s": 13.1}}}, "species": [{"species": "TaO(NMe2)3", "name": "tris(dimethylamido)oxotantalum", "formula": "C6H18N3OTa", "spin": "singlet", "starts_relaxed": {"by the learned potential": 32, "by DFT, until clearly higher": 1}, "in_PBE0-D3(BJ)": {"bonds_to_the_centre": [{"ligand": "O", "count": 1, "distances_Å": {"Ta–O": 1.722}, "bond_order": 1.94, "relaxed_force_constant_N_per_m": 804, "ligand's_intrinsic_charge_e": -0.64}, {"ligand": "NMe2", "count": 3, "distances_Å": {"Ta–N": 1.986}, "bond_order": 0.94, "relaxed_force_constant_N_per_m": 352, "ligand's_intrinsic_charge_e": -0.3}], "angles_degrees": {"N–Ta–N": [110], "N–Ta–O": [109]}, "centre's_charge_e": {"intrinsic": 1.54, "Bader": 2.64}, "dipole_moment_D": 3.72, "highest_filled_level_eV": -5.87, "orbital_gap_eV": 5.48, "zero_point_energy_kJ_per_mol": 652.4, "entropy_at_298_K_J_per_mol_K": 538, "strongest_harmonic_infrared_bands_[cm⁻¹,km/mol]": [[981, 168], [997, 415], [1298, 156], [2982, 593], [3023, 232]], "atoms_Å": "Ta 0.000 0.000 0.000; O -0.185 1.329 -1.079; C -1.035 -0.500 2.779; N -0.763 0.491 1.767; C -1.162 1.817 2.179; H -0.764 -1.504 2.439; H -2.102 -0.526 3.038; H -0.473 -0.301 3.702; H -0.610 2.136 3.074; H -0.972 2.537 1.385; H -2.232 1.850 2.425; C -0.746 -2.905 -0.232; N -0.962 -1.572 -0.740; C -1.887 -1.554 -1.849; H -0.361 -3.574 -1.014; H -1.674 -3.346 0.156; H -0.013 -2.909 0.580; H -2.007 -0.541 -2.230; H -1.533 -2.190 -2.671; H -2.875 -1.927 -1.547; C 2.997 0.112 -0.633; N 1.933 -0.416 0.188; C 2.428 -1.267 1.243; H 3.717 0.682 -0.031; H 3.552 -0.695 -1.130; H 2.596 0.773 -1.400; H 1.616 -1.627 1.881; H 2.950 -2.146 0.843; H 3.132 -0.730 1.893"}}, {"species": "Ta(O)H(NMe2)2", "name": "bis(dimethylamido)hydridooxotantalum", "formula": "C4H13N2OTa", "spin": "singlet", "starts_relaxed": {"by the learned potential": 32, "by DFT, until clearly higher": 1}, "in_PBE0-D3(BJ)": {"bonds_to_the_centre": [{"ligand": "O", "count": 1, "distances_Å": {"Ta–O": 1.715}, "bond_order": 1.98, "relaxed_force_constant_N_per_m": 837, "ligand's_intrinsic_charge_e": -0.62}, {"ligand": "H", "count": 1, "distances_Å": {"Ta–H": 1.789}, "bond_order": 0.79, "relaxed_force_constant_N_per_m": 189, "ligand's_intrinsic_charge_e": -0.33}, {"ligand": "NMe2", "count": 2, "distances_Å": {"Ta–N": 1.969}, "bond_order": 1.04, "relaxed_force_constant_N_per_m": 369, "ligand's_intrinsic_charge_e": -0.24}], "angles_degrees": {"H–Ta–N": [106], "H–Ta–O": [107], "N–Ta–N": [118], "N–Ta–O": [110]}, "centre's_charge_e": {"intrinsic": 1.43, "Bader": 2.5}, "dipole_moment_D": 4.59, "highest_filled_level_eV": -6.97, "orbital_gap_eV": 6.36, "zero_point_energy_kJ_per_mol": 456.6, "entropy_at_298_K_J_per_mol_K": 454, "strongest_harmonic_infrared_bands_[cm⁻¹,km/mol]": [[995, 379], [1299, 76], [1827, 207], [3000, 304], [3049, 115]], "atoms_Å": "Ta 0.000 0.000 0.000; O 1.197 1.224 0.100; H -1.419 0.729 -0.810; C 1.849 -1.439 -1.955; N 0.614 -1.436 -1.198; C -0.120 -2.672 -1.360; H 2.498 -2.268 -1.645; H 1.646 -1.559 -3.026; H 2.389 -0.504 -1.807; H -1.068 -2.647 -0.817; H -0.358 -2.847 -2.416; H 0.455 -3.533 -0.996; C -1.512 -1.589 2.049; N -0.610 -0.485 1.808; C -0.181 0.142 3.041; H -2.399 -1.254 2.599; H -1.031 -2.381 2.637; H -1.863 -2.030 1.113; H 0.505 0.962 2.833; H 0.327 -0.580 3.692; H -1.041 0.539 3.593"}}, {"species": "MeN=CH2", "name": "N-methylmethanimine", "formula": "C2H5N", "smiles": "C=NC", "spin": "singlet"}], "run_times": ["search over shapes, conformers and spins, with the learned potential OrbMol-v2, 3 runs (8 to 29 atoms): 23 to 295 s each on 4 vCPUs (AMD EPYC).", "PBE0-D3(BJ) relaxations and vibrations, in the DFT code (29 atoms): 582 s on 16 vCPUs (Intel Xeon).", "single points in four functionals, with PBE0's charges and bond orders, in the DFT code, 2 runs (29 atoms): 209 to 217 s each on 16 vCPUs (AMD EPYC).", "PBE0-D3(BJ) relaxations and vibrations, in the DFT code (21 atoms): 488 s on 8 vCPUs (AMD EPYC).", "single points in four functionals, with PBE0's charges and bond orders, in the DFT code (21 atoms): 251 s on 8 vCPUs (AMD EPYC).", "PBE0-D3(BJ) relaxations and vibrations, in the DFT code (8 atoms): 34 s on 4 vCPUs (AMD EPYC).", "single points in four functionals, with PBE0's charges and bond orders, in the DFT code (8 atoms): 23 s on 4 vCPUs (AMD EPYC).", "PBE0 single points without and with spin–orbit coupling, in the DFT code, 3 runs (21 to 29 atoms): 17 to 40 s each on 8 vCPUs (AMD EPYC).", "CCSD(T) in a triple-zeta basis, and MP2 in a quadruple-zeta one, in the DFT code, 2 runs (29 atoms): 71 s each on one H200.", "CCSD(T) in a triple-zeta basis, and MP2 in a quadruple-zeta one, in the DFT code (21 atoms): 593 s on 32 vCPUs (AMD EPYC).", "PBE0 single points without and with spin–orbit coupling, in the DFT code (8 atoms): 4 s on 4 vCPUs (AMD EPYC).", "CCSD(T) in a triple-zeta basis, and MP2 in a quadruple-zeta one, in the DFT code (8 atoms): 6 s on 8 vCPUs (AMD EPYC).", "search for the saddle point, with the learned potential OrbMol-v2 (29 atoms): 708 s on 4 vCPUs (AMD EPYC).", "PBE0-D3(BJ) saddle search and vibrations, in the DFT code (29 atoms): 1,200 s on 16 vCPUs (AMD EPYC)."]}